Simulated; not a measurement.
{"formula": "Tb3Ir2Ge3", "space_group": "Cmcm", "property": "relaxed structure and formation energy", "method": {"name": "r²SCAN", "program": "our DFT code", "known_error": "On compounds of trivalent lanthanides with 4f in the core in our tests, it missed measured volumes by 1.5% and five formation enthalpies by 0.1 eV per atom on average. Its competing phases and elements may have used any of our builds. Put on one zero, their energies agreed within 0.13 meV per atom in nine of ten, but about one magnetic run in fifty ended in another state."}, "notes": ["A learned potential took the relaxation's first steps, and DFT finished it. No distortion of lower symmetry was looked for, except any that an order of spins or orbitals brings, so the crystal may be unstable against one.", "The values with spin–orbit coupling rest on a further run, with no atom moved. All the others leave it out. The coupling's change in the states at the Fermi level is from a coarse mesh of k-points, which in our tests left it up to 0.06 per eV per atom off.", "The hull is built from a list of measured and predicted phases of these elements, in the same method. Most of those were relaxed by a learned potential and then loosely by DFT, which in a few left the potential's cell as it was.", "The states at the Fermi level are averaged over about 0.1 eV.", "A label such as Tb1 counts that element's sites, in the structure's order.", "The formation energy is relative to hcp Tb (taken without spin, though weak 5d moments would lower that metal by about 20 meV per atom in r²SCAN with 4f frozen), fcc Ir and diamond Ge.", "Our list of phases has no other structure of this formula, so none was compared.", "Tb is calculated as trivalent, with its 4f electrons held in the core, so their moment and levels are left out. Its PAW file is pslibrary's, regenerated with an added f projector that was set by agreement with VASP.", "Holding 4f in the core leaves false steps in formation energy from one lanthanide to the next. The energy above the hull mostly cancels these steps. A frozen 4f shell overstates the lanthanides' contraction.", "Its values with spin–orbit coupling are our DFT code's without it, plus the changes that VASP finds in r²SCAN, since our DFT code can't add it with our PAW files that hold 4f electrons in the core."], "values": {"formation_energy_eV_per_atom": -1.021, "energy_above_hull_meV_per_atom": 3, "band_gap_eV": 0.0, "states_at_fermi_level_per_eV_per_atom": 0.39, "unenhanced_sommerfeld_coefficient_mJ_per_K2_per_mol_of_atoms": 0.93, "density_g_per_cm3": 11.09, "volume_Å3_per_atom": 20.19, "magnetic_order_without_4f_moments": "none", "formation_energy_with_spin_orbit_eV_per_atom": -1.024, "band_gap_with_spin_orbit_eV": 0.0, "states_at_fermi_level_with_spin_orbit_per_eV_per_atom": 0.38, "dimensions_of_bonding": 3, "is_polar": false, "nearest_neighbours_Å": {"Ir–Ge": 2.48, "Tb–Ir": 2.99, "Tb–Ge": 3.0}, "neighbours": {"Tb1": "5 Ge (2 at 3.00, 2 at 3.08 and 1 at 3.15 Å), 4 Ir at 3.08 Å and 6 Tb (2 at 3.50 and 4 at 3.78 Å)", "Tb2": "4 Ir (1 at 2.99, 2 at 3.12 and 1 at 3.27 Å), 7 Ge at 3.02 to 3.26 Å and 4 Tb (1 at 3.50, 1 at 3.62 and 2 at 3.78 Å)", "Ir": "4 Ge (2 at 2.48, 1 at 2.59 and 1 at 2.69 Å) and 6 Tb at 2.99 to 3.27 Å", "Ge1": "2 Ir at 2.59 Å (110° apart) and 7 Tb (2 at 3.00, 4 at 3.04 and 1 at 3.15 Å)", "Ge2": "3 Ir (2 at 2.48 and 1 at 2.69 Å), 1 Ge at 2.82 Å and 6 Tb at 3.02 to 3.26 Å"}, "shortest_distances_of_other_pairs_Å": {"Ir–Ir": 3.78}, "lowest_mixture_of_other_formulas": [{"formula": "Tb2IrGe2", "space_group": "C2/m", "share_of_atoms": 0.625, "formation_energy_eV_per_atom": -1.026, "structure_is_by_analogy": true}, {"formula": "TbIrGe", "space_group": "Pnma", "share_of_atoms": 0.375, "formation_energy_eV_per_atom": -1.022, "structure_is_from": "the Materials Project"}], "energy_above_that_mixture_meV_per_atom": 3}, "structure": {"cell": {"a": 4.298, "b": 10.496, "c": 14.32}, "sites": [["Tb", "4c", 0, 0.1414, 0.25], ["Tb", "8f", 0, 0.4149, 0.1098], ["Ir", "8f", 0, 0.3001, 0.6022], ["Ge", "4c", 0, 0.8414, 0.25], ["Ge", "8f", 0, 0.1254, 0.0353]], "relaxed_in": "r²SCAN", "before_relaxation": {"source": "a calculated one from the Materials Project", "space_group": "Cmcm", "cell": {"a": 4.312, "b": 10.484, "c": 14.305}, "sites": [["Tb", "4c", 0, 0.1418, 0.25], ["Tb", "8f", 0, 0.4147, 0.1097], ["Ir", "8f", 0, 0.3002, 0.6021], ["Ge", "4c", 0, 0.8414, 0.25], ["Ge", "8f", 0, 0.1255, 0.0358]]}}, "notes_on_the_results": {"notes": ["The relaxed crystal is itself among the listed phases, one from the Materials Project, and the Materials Project or the COD lists a sample in its space group.", "No lower state came from starting with parallel or opposed spins."]}, "run_times": {"relaxation_and_ground_state": ["The learned potential PET-OMat, first guess at the structure, which DFT may not use (16 atoms): 10 s on 4 vCPUs (Intel Xeon).", "Our DFT code, r²SCAN single point, 2 runs (16 atoms): 21 s (120 k-points, light settings) and 23 s (40 k-points, spin-polarised) on 4 vCPUs (AMD EPYC).", "Our DFT code, r²SCAN single point, 9 runs: from 12 s (16 atoms, 120 k-points, spin-polarised, light settings) to 33 s (32 atoms, 60 k-points, spin-polarised, light settings) on 16 vCPUs (AMD EPYC), summing to 2.8 min.", "Our DFT code, r²SCAN relaxation (16 atoms, 180 k-points, 6 steps): 23 s on 16 vCPUs (AMD EPYC).", "Our DFT code, r²SCAN single point with band energies (16 atoms, 180 k-points, bands at 147 k-points): 25 s on 16 vCPUs (AMD EPYC)."]}}